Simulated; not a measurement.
{"series": "Al0.67Sc0.33N with 3n O on anion sites and n cation vacancies, in a cell of 48 formula units, stress-free", "what_changes": "the number n", "about": "These values are gathered from the members' own records, and the series may have further members that aren't given here. A pair of members is compared in the methods that have both. The methods disagree on it if two put it in opposite orders, each by more than any stated margin, and it's otherwise too close to tell if one is within that margin. Signs are counted likewise. A percentage is null where the mean size is within the margin. Agreement between methods doesn't show that they're right.", "quantities": [{"quantity": "the rock salt phase's energy over the wurtzite phase's, in meV per formula unit", "methods_and_checks": ["DFT, from structures that the learned potential PET-MAD proposed. Each semilocal functional has its own relaxations, and any other method is a single point on those of r²SCAN+rVV10. Rock salt's cations are always quasi-random. The nearest checks against measurements follow, for r²SCAN+rVV10. The dopant's share past which rock salt is lower than wurtzite, against where it first appears in films: 33% off on 4 values (mark 25%). This missed our marks. It's 49% against 35 to 40% in AlScN, 37% against 58% in ZnMgO, and 19% against 30% in AlCrN."], "members": [{"member": "n = 0 (Al32Sc16N48)", "r²SCAN+rVV10": 101.9, "r²SCAN": 147.4, "PBEsol": 26.4, "LDA": 3.3, "HSE06": 109.0}, {"member": "n = 1 (Al31Sc16N45O3)", "r²SCAN+rVV10": 91.0, "r²SCAN": 136.3, "PBEsol": 22.0, "LDA": -3.3, "HSE06": 104.2}, {"member": "n = 2 (Al30Sc16N42O6)", "r²SCAN+rVV10": 83.9, "r²SCAN": 128.4, "PBEsol": 21.2, "LDA": -5.3, "HSE06": 101.2}], "agreement": {"margin": 2.0, "all methods": {"on_each_member's_sign": {"agree": 1, "disagree": 2}, "on_each_pair's_order": {"agree": 2, "disagree": 0, "too_close_to_tell": 1}}, "r²SCAN against r²SCAN+rVV10": {"on_each_member's_sign": {"agree": 3, "disagree": 0}, "on_each_pair's_order": {"agree": 3, "disagree": 0}, "mean_difference": 45.1, "mean_absolute_difference_as_percent_of_the_mean_size": 48.9, "mean_absolute_difference_in_changes_between_members_as_percent_of_their_mean_size": 5.6}, "PBEsol against r²SCAN+rVV10": {"on_each_member's_sign": {"agree": 3, "disagree": 0}, "on_each_pair's_order": {"agree": 2, "disagree": 0, "too_close_to_tell": 1}, "mean_difference": -69.1, "mean_absolute_difference_as_percent_of_the_mean_size": 74.9, "mean_absolute_difference_in_changes_between_members_as_percent_of_their_mean_size": 71.1}, "LDA against r²SCAN+rVV10": {"on_each_member's_sign": {"agree": 1, "disagree": 2}, "on_each_pair's_order": {"agree": 2, "disagree": 0, "too_close_to_tell": 1}, "mean_difference": -94.0, "mean_absolute_difference_as_percent_of_the_mean_size": 101.9, "mean_absolute_difference_in_changes_between_members_as_percent_of_their_mean_size": 52.2}, "HSE06 against r²SCAN+rVV10": {"on_each_member's_sign": {"agree": 3, "disagree": 0}, "on_each_pair's_order": {"agree": 3, "disagree": 0}, "mean_difference": 12.5, "mean_absolute_difference_as_percent_of_the_mean_size": 13.6, "mean_absolute_difference_in_changes_between_members_as_percent_of_their_mean_size": 56.7}}}, {"quantity": "the wurtzite phase's gap, in eV", "methods_and_checks": ["DFT, from structures that the learned potential PET-MAD proposed. Each semilocal functional has its own relaxations, and any other method is a single point on those of r²SCAN+rVV10. The gap counts a defect's level. The nearest checks against measurements follow. The HSE06 gap, against AlScN, AlBN, AlYN and ZnMgO films: 12% off on 13 values (mark 10%); the changes are 39% off; 7 of 8 go the right way. This missed our marks."], "members": [{"member": "n = 0 (Al32Sc16N48)", "r²SCAN+rVV10": 3.7, "r²SCAN": 3.75, "PBEsol": 3.19, "LDA": 3.14, "HSE06": 4.58}, {"member": "n = 1 (Al31Sc16N45O3)", "r²SCAN+rVV10": 3.49, "r²SCAN": 3.52, "PBEsol": 3.04, "LDA": 3.01, "HSE06": 4.38}, {"member": "n = 2 (Al30Sc16N42O6)", "r²SCAN+rVV10": 3.56, "r²SCAN": 3.58, "PBEsol": 3.11, "LDA": 3.08, "HSE06": 4.5}], "agreement": {"margin": 0.03, "all methods": {"on_each_member's_sign": {"agree": 3, "disagree": 0}, "on_each_pair's_order": {"agree": 3, "disagree": 0}}, "r²SCAN against r²SCAN+rVV10": {"on_each_member's_sign": {"agree": 3, "disagree": 0}, "on_each_pair's_order": {"agree": 3, "disagree": 0}, "mean_difference": 0.0333, "mean_absolute_difference_as_percent_of_the_mean_size": 0.9, "mean_absolute_difference_in_changes_between_members_as_percent_of_their_mean_size": 14.3}, "PBEsol against r²SCAN+rVV10": {"on_each_member's_sign": {"agree": 3, "disagree": 0}, "on_each_pair's_order": {"agree": 3, "disagree": 0}, "mean_difference": -0.47, "mean_absolute_difference_as_percent_of_the_mean_size": 13.1, "mean_absolute_difference_in_changes_between_members_as_percent_of_their_mean_size": 28.6}, "LDA against r²SCAN+rVV10": {"on_each_member's_sign": {"agree": 3, "disagree": 0}, "on_each_pair's_order": {"agree": 3, "disagree": 0}, "mean_difference": -0.507, "mean_absolute_difference_as_percent_of_the_mean_size": 14.1, "mean_absolute_difference_in_changes_between_members_as_percent_of_their_mean_size": 38.1}, "HSE06 against r²SCAN+rVV10": {"on_each_member's_sign": {"agree": 3, "disagree": 0}, "on_each_pair's_order": {"agree": 3, "disagree": 0}, "mean_difference": 0.903, "mean_absolute_difference_as_percent_of_the_mean_size": 25.2, "mean_absolute_difference_in_changes_between_members_as_percent_of_their_mean_size": 28.6}}}, {"quantity": "the barrier to uniform reversal by the layered hexagonal structure, in meV per formula unit", "methods_and_checks": ["DFT, from structures that the learned potential PET-MAD proposed. Each semilocal functional has its own relaxations, and any other method is a single point on those of r²SCAN+rVV10. A barrier is its top over the starting state, so it leaves out the larger climb from any lower structure on the way. Barriers have no measured values. The nearest checks against measurements follow, for r²SCAN+rVV10. The steepest slope of a uniform reversal's energy against its polarisation, in stress-free cells, against alloy films' coercive fields: 4.0 times as large on 9 values (mark 50%). This missed our marks. In clamped AlScN it's 6 times. Films switch by nuclei and moving walls. That slope's relative changes, against those of coercive fields: the changes are 39% off; 12 of 14 go the right way. This met our marks."], "members": [{"member": "n = 0 (Al32Sc16N48)", "r²SCAN+rVV10": 81.8, "r²SCAN": 91.2, "PBEsol": 52.7, "LDA": 46.0, "HSE06": 80.3}, {"member": "n = 1 (Al31Sc16N45O3)", "r²SCAN+rVV10": 91.8, "r²SCAN": 101.7, "PBEsol": 62.7, "LDA": 55.5, "HSE06": 92.3}, {"member": "n = 2 (Al30Sc16N42O6)", "r²SCAN+rVV10": 96.2, "r²SCAN": 105.3, "PBEsol": 70.1, "LDA": 63.4, "HSE06": 98.8}], "agreement": {"margin": 2.0, "all methods": {"on_each_member's_sign": {"agree": 3, "disagree": 0}, "on_each_pair's_order": {"agree": 3, "disagree": 0}}, "r²SCAN against r²SCAN+rVV10": {"on_each_member's_sign": {"agree": 3, "disagree": 0}, "on_each_pair's_order": {"agree": 3, "disagree": 0}, "mean_difference": 9.47, "mean_absolute_difference_as_percent_of_the_mean_size": 10.5, "mean_absolute_difference_in_changes_between_members_as_percent_of_their_mean_size": 5.6}, "PBEsol against r²SCAN+rVV10": {"on_each_member's_sign": {"agree": 3, "disagree": 0}, "on_each_pair's_order": {"agree": 3, "disagree": 0}, "mean_difference": -28.1, "mean_absolute_difference_as_percent_of_the_mean_size": 31.2, "mean_absolute_difference_in_changes_between_members_as_percent_of_their_mean_size": 20.8}, "LDA against r²SCAN+rVV10": {"on_each_member's_sign": {"agree": 3, "disagree": 0}, "on_each_pair's_order": {"agree": 3, "disagree": 0}, "mean_difference": -35.0, "mean_absolute_difference_as_percent_of_the_mean_size": 38.9, "mean_absolute_difference_in_changes_between_members_as_percent_of_their_mean_size": 24.3}, "HSE06 against r²SCAN+rVV10": {"on_each_member's_sign": {"agree": 3, "disagree": 0}, "on_each_pair's_order": {"agree": 3, "disagree": 0}, "mean_difference": 0.533, "mean_absolute_difference_as_percent_of_the_mean_size": 1.7, "mean_absolute_difference_in_changes_between_members_as_percent_of_their_mean_size": 28.5}}}, {"quantity": "the barrier on the lowest free path found, in meV per formula unit", "methods_and_checks": ["DFT, from structures that the learned potential PET-MAD proposed. Each semilocal functional has its own relaxations, and any other method is a single point on those of r²SCAN+rVV10. A barrier is its top over the starting state, so it leaves out the larger climb from any lower structure on the way. On a free path the rows of atoms needn't reverse in step, so its barrier depends on the cell's size. The main method is r²SCAN+rVV10. The other methods have only the saddle that is highest in the main one. Barriers have no measured values. The nearest checks against measurements follow, for r²SCAN+rVV10. The steepest slope of a uniform reversal's energy against its polarisation, in stress-free cells, against alloy films' coercive fields: 4.0 times as large on 9 values (mark 50%). This missed our marks. In clamped AlScN it's 6 times. Films switch by nuclei and moving walls. That slope's relative changes, against those of coercive fields: the changes are 39% off; 12 of 14 go the right way. This met our marks."], "members": [{"member": "n = 0 (Al32Sc16N48)", "r²SCAN+rVV10": 60.0, "r²SCAN": 58.1, "PBEsol": 56.9, "HSE06": 56.9}, {"member": "n = 1 (Al31Sc16N45O3)", "r²SCAN+rVV10": 62.4, "r²SCAN": 61.0, "PBEsol": 58.2, "LDA": 58.2, "HSE06": 60.3}, {"member": "n = 2 (Al30Sc16N42O6)", "r²SCAN+rVV10": 67.0, "r²SCAN": 64.7, "PBEsol": 63.8, "LDA": 64.5, "HSE06": 64.7}]}, {"quantity": "the polarisation that reverses by the layered hexagonal structure, in μC/cm²", "methods_and_checks": ["DFT, from structures that the learned potential PET-MAD proposed. Each semilocal functional has its own relaxations, and any other method is a single point on those of r²SCAN+rVV10. The nearest checks against measurements follow, for r²SCAN+rVV10. The polarisation, against the remanent one of AlScN, AlBN, AlYN, AlGdN, GaScN and ZnMgO films: 7% off on 15 values (mark 10%); the changes are 37% off; 6 of 6 go the right way. This met our marks."], "members": [{"member": "n = 0 (Al32Sc16N48)", "r²SCAN+rVV10": 110.5, "r²SCAN": 111.3, "PBEsol": 108.4, "LDA": 108.6}, {"member": "n = 1 (Al31Sc16N45O3)", "r²SCAN+rVV10": 106.4, "r²SCAN": 107.1, "PBEsol": 104.7, "LDA": 105.0}, {"member": "n = 2 (Al30Sc16N42O6)", "r²SCAN+rVV10": 100.8, "r²SCAN": 101.6, "PBEsol": 99.0, "LDA": 99.2}], "agreement": {"margin": 0.3, "all methods": {"on_each_member's_sign": {"agree": 3, "disagree": 0}, "on_each_pair's_order": {"agree": 3, "disagree": 0}}, "r²SCAN against r²SCAN+rVV10": {"on_each_member's_sign": {"agree": 3, "disagree": 0}, "on_each_pair's_order": {"agree": 3, "disagree": 0}, "mean_difference": 0.767, "mean_absolute_difference_as_percent_of_the_mean_size": 0.7, "mean_absolute_difference_in_changes_between_members_as_percent_of_their_mean_size": 1.0}, "PBEsol against r²SCAN+rVV10": {"on_each_member's_sign": {"agree": 3, "disagree": 0}, "on_each_pair's_order": {"agree": 3, "disagree": 0}, "mean_difference": -1.87, "mean_absolute_difference_as_percent_of_the_mean_size": 1.8, "mean_absolute_difference_in_changes_between_members_as_percent_of_their_mean_size": 4.1}, "LDA against r²SCAN+rVV10": {"on_each_member's_sign": {"agree": 3, "disagree": 0}, "on_each_pair's_order": {"agree": 3, "disagree": 0}, "mean_difference": -1.63, "mean_absolute_difference_as_percent_of_the_mean_size": 1.5, "mean_absolute_difference_in_changes_between_members_as_percent_of_their_mean_size": 5.2}}}]}